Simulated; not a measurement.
{"formula": "YbCuAl", "space_group": "P-62m", "property": "relaxed structure and formation energy", "method": {"name": "r²SCAN", "program": "our DFT code", "known_error": "On alloys and other crystals with few anions or none in our tests, it missed measured formation enthalpies by 0.05 eV per atom and volumes by 1.5% on average."}, "notes": ["A learned potential took the relaxation's first steps, and DFT finished it. No distortion of lower symmetry was looked for, except any that an order of spins or orbitals brings, so the crystal may be unstable against one.", "The values with spin–orbit coupling rest on a further run, with no atom moved. All the others leave it out. In our tests on six compounds, our DFT code and VASP differed by 0.01 eV per atom on average in the coupling's effect on the formation energy.", "The hull is built from a list of measured and predicted phases of these elements, in the same method. Most of those were relaxed by a learned potential and then loosely by DFT, which in a few left the potential's cell as it was.", "In our tests the cohesive energies of 22 transition metals missed by 0.4 eV per atom on average, and a compound carries its elements' errors in proportion.", "The states at the Fermi level are averaged over about 0.1 eV.", "A label such as Cu1 counts that element's sites, in the structure's order.", "The formation energy is relative to fcc Yb, fcc Cu and fcc Al.", "r²SCAN binds trivalent Yb too weakly, by about 0.6 eV for each Yb atom beyond its usual error, and divalent YbCl₂ by 0.4, in our tests against measurement. It also puts Yb's filled 4f levels too high, which narrows the gap of a compound of divalent Yb or closes it."], "caution": "Some of these results are doubtful; see the notes after them.", "values": {"formation_energy_eV_per_atom": -0.388, "energy_above_hull_meV_per_atom": 1, "cohesive_energy_eV_per_atom": 3.56, "band_gap_eV": 0.0, "states_at_fermi_level_per_eV_per_atom": 0.98, "unenhanced_sommerfeld_coefficient_mJ_per_K2_per_mol_of_atoms": 2.32, "density_g_per_cm3": 7.81, "volume_Å3_per_atom": 18.69, "magnetic_order": "none", "formation_energy_with_spin_orbit_eV_per_atom": -0.412, "band_gap_with_spin_orbit_eV": 0.0, "states_at_fermi_level_with_spin_orbit_per_eV_per_atom": 1.75, "dimensions_of_bonding": 3, "is_polar": false, "nearest_neighbours_Å": {"Cu–Al": 2.59, "Yb–Cu": 2.9}, "neighbours": {"Yb": "5 Cu at 2.90 Å, 6 Al (2 at 3.15 and 4 at 3.22 Å) and 4 Yb at 3.61 Å", "Cu1": "6 Al at 2.59 Å and 3 Yb at 2.90 Å", "Cu2": "3 Al at 2.73 Å and 6 Yb at 2.90 Å", "Al": "4 Cu (2 at 2.59 and 2 at 2.73 Å), 2 Al at 2.80 Å and 6 Yb (2 at 3.15 and 4 at 3.22 Å)"}, "lowest_mixture_of_other_formulas": [{"formula": "Yb2Cu2Al", "space_group": "Immm", "share_of_atoms": 0.5, "formation_energy_eV_per_atom": -0.349, "structure_is_from": "Alexandria"}, {"formula": "Yb2CuAl3", "space_group": "R-3m", "share_of_atoms": 0.3, "formation_energy_eV_per_atom": -0.446, "structure_is_from": "Alexandria"}, {"formula": "Yb2Cu5Al5", "space_group": "Pmmm", "share_of_atoms": 0.2, "formation_energy_eV_per_atom": -0.404, "structure_is_by_analogy": true}], "energy_above_that_mixture_meV_per_atom": 1}, "measured": ["Measurements find no magnetic order (quoted by Pupo et al., Materials, 2022).", "The measured Sommerfeld coefficient is 260 mJ/K² per mole of formula units (quoted by Ferstl, thesis, 2006).", "Measured: Sommerfeld coefficient 85 mJ/(K²·mol of atoms) (Fe2P type).", "Measured: band gap 0 eV (a metal, no gap)."], "structure": {"cell": {"a": 6.935, "c": 4.038}, "sites": [["Yb", "3f", 0.4176, 0, 0], ["Cu", "1a", 0, 0, 0], ["Cu", "2d", "1/3", "2/3", 0.5], ["Al", "3g", 0.767, 0, 0.5]], "relaxed_in": "r²SCAN", "before_relaxation": {"source": "a calculated one from the Materials Project", "space_group": "P-62m", "cell": {"a": 7.091, "c": 3.982}, "sites": [["Yb", "3f", 0.4164, 0, 0], ["Cu", "1a", 0, 0, 0], ["Cu", "2d", "1/3", "2/3", 0.5], ["Al", "3g", 0.7649, 0, 0.5]]}}, "notes_on_the_results": {"notes": ["Another structure of this formula, one built by analogy with a form of YbAuAl, in space group Pnma, lies 2 meV per atom below the crystal, which counts as a tie, and has nearly the same volume.", "The relaxed crystal is itself among the listed phases, one from the Materials Project, and the Materials Project or the COD lists a sample in its space group.", "No lower state came from starting with parallel or opposed spins.", "Spin–orbit coupling's change in the states at the Fermi level is so large that it may come from a sharp peak in the density of states, and is then unreliable."]}, "run_times": {"relaxation_and_ground_state": ["Our DFT code, r²SCAN single point, 11 runs: from 20 s (9 atoms, 225 k-points, light settings) to 7.1 min (9 atoms, 225 k-points, spin-polarised, light settings) on 4 vCPUs (AMD EPYC), summing to 18 min.", "Our DFT code, r²SCAN single point, 3 runs (18 atoms, spin-polarised, light settings): from 1.7 min (180 k-points) to 3.6 min (162 k-points) on 16 vCPUs (AMD EPYC), summing to 6.9 min.", "Our DFT code, r²SCAN relaxation (9 atoms, 243 k-points, 8 steps): 3.0 min on 4 vCPUs (AMD EPYC).", "Our DFT code, r²SCAN relaxation (9 atoms, 637 k-points, 6 steps): 83 s on 16 vCPUs (AMD EPYC).", "Our DFT code, r²SCAN single point with band energies (9 atoms, 360 k-points, bands at 134 k-points): 18 s on 16 vCPUs (AMD EPYC).", "Our DFT code, r²SCAN single point with density of states (9 atoms, 175 k-points, 1,400-point k-mesh for the density of states): 33 s on 4 vCPUs (AMD EPYC).", "Our DFT code, r²SCAN+SOC single point with density of states (9 atoms, 175 k-points, 1,400-point k-mesh for the density of states): 1.7 min on 16 vCPUs (AMD EPYC).", "Together these used 4.2 vCPU-hours."]}}